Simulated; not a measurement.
{"formula": "Tl2ZrW3O12", "space_group": "C2", "property": "band gap under pressure", "method": {"name": "r²SCAN, from cells of slightly less and more volume with the shape and atoms relaxed, at 0 K", "program": "dft", "known_error": "In our tests of r²SCAN on nine mostly stiff crystals without moments, the gap's dE/d ln V was on average 1.0 eV from the measured one and its dE/dP 7 meV per GPa, though a soft crystal's error per GPa can be many times that."}, "notes": ["The slopes leave out spin–orbit coupling, which can change them.", "The remaining notes are on the crystal's structure and ground state.", "In a wide-gap oxide of Ti, V, Nb, Ta, Mo or W, the gap in r²SCAN is typically 0 to 15% below the measured edge of absorption, by our tests."], "caution": "Some of these results are doubtful; see the notes after them.", "structure": {"cell": {"a": 12.701, "b": 7.533, "c": 7.375, "beta": 125.04}, "sites": [["Tl", "4c", 0.1443, 0, 0.3878], ["Zr", "2a", 0, 0.6204, 0], ["W", "2b", 0, 0.5829, 0.5], ["W", "4c", 0.249, 0.8331, 0.9837], ["O", "4c", 0.065, 0.633, 0.3322], ["O", "4c", 0.1227, 0.4297, 0.6909], ["O", "4c", 0.1258, 0.795, 0.6928], ["O", "4c", 0.1334, 0.4319, 0.0602], ["O", "4c", 0.1347, 0.8195, 0.0689], ["O", "4c", 0.1883, 0.1148, 0.9394]], "relaxed_in": "r²SCAN", "starting_structure": "a guess, made by putting other elements into another crystal's structure, and relaxing or resizing it with learned potentials"}, "values": {"gap_slope_with_pressure_meV_per_GPa": -26.2, "gap_slope_with_log_volume_eV": 2.11, "least_direct_gap_slope_with_log_volume_eV": 2.08, "hydrostatic_bulk_modulus_GPa": 80.7}, "ground_state": {"method": "r²SCAN", "program": "dft", "energy_above_hull_meV_per_atom": 3, "band_gap_eV": 3.39, "band_gap_with_spin_orbit_eV": 3.34, "magnetic_order": "none"}, "notes_on_the_results": {"notes": ["With 2% less and more volume (steps of 0.02 in ln V), and the shape and atoms relaxed, the pressure changes by +1.71 and −1.52 GPa, which is a bulk modulus of 80.7 GPa. Each 1% of volume changes a by 0.22%, b by 0.50% and c by 0.28%, and the angles too.", "The r²SCAN gap changes by −41 meV when squeezed and by +43 meV when stretched, so dE/d ln V is 2.11 eV and dE/dP is −26.2 meV per GPa.", "The least direct gap changes by −40 meV when squeezed and by +43 meV when stretched, so its dE/d ln V is 2.08 eV and its dE/dP is −25.8 meV per GPa.", "Its elastic constants didn't settle whether the structure is mechanically stable, and these results are for it with its symmetry kept."]}, "run_times": {"this_property": ["r²SCAN relaxation in a fixed cell, 9 runs (18 atoms, 5×5×5 k-mesh): from 28 s (4 steps) to 83 s (8 steps) on 16 vCPUs (Intel Xeon), summing to 6.7 min.", "r²SCAN single point with band energies, 3 runs (18 atoms, 3×3×3 k-mesh, bands at 26 k-points): 16 to 17 s each on 4 vCPUs (Intel Xeon), summing to 50 s.", "Together these used 1.8 vCPU-hours."]}}